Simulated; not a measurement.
{"formula": "C6H8Cl2N4S2", "space_group": "P2_1/c", "property": "relaxed structure and formation energy", "method": {"name": "r²SCAN+rVV10", "program": "dft", "known_error": "On molecular and organic crystals with hydrogen in our tests, none with a Hubbard U, it put 14 formation energies 0.1 eV per atom below their measured enthalpies, and made volumes 5% too small, on average. Its competing phases and elements may have used any of our builds. Put on one zero, their energies agreed within 0.13 meV per atom in nine of ten, but about one magnetic run in fifty ended in another state."}, "notes": ["The hull is built from a list of measured and predicted phases of these elements, in the same method. Most of those were relaxed by a learned potential and then loosely by DFT, which in a few left the potential's cell as it was.", "The formation energy leaves out zero-point energy, which matters with so much hydrogen, and in our tests those of compounds rich in N–H bonds lay 0.06 to 0.19 eV per atom below their measured enthalpies.", "The cohesive energy is relative to free atoms, and not to free molecules.", "An organic compound can lie far above the hull and still keep, since its bonds change only over high barriers.", "The groups are judged by their atoms' distances, and leave out bonds to metals.", "A label such as C1 counts that element's sites, in the structure's order.", "The formation energy is relative to graphite, H₂ molecules, N₂ molecules, orthorhombic S₈ and Cl₂ molecules.", "Our list of phases has no other structure of this formula, so none was compared.", "In a crystal of molecules, the gap in r²SCAN+rVV10 was typically 35 to 45% narrower than by G₀W₀ in our tests."], "values": {"formation_energy_eV_per_atom": -0.221, "energy_above_hull_meV_per_atom": 169, "cohesive_energy_eV_per_atom": 4.44, "band_gap_eV": 2.77, "gap_is_direct": false, "least_direct_gap_eV": 2.97, "density_g_per_cm3": 1.8, "volume_Å3_per_atom": 11.39, "magnetic_order": "none", "covalent_groups_of_non_metals_per_formula_unit": {"C6H8N4S2": 1}, "dimensions_of_bonding": 0, "is_polar": false, "nearest_neighbours_Å": {"H–N": 1.02, "C–H": 1.08, "C–N": 1.31, "C–C": 1.36, "C–S": 1.73, "H–Cl": 2.09}, "neighbours": {"C1": "2 N at 1.31 and 1.34 Å (123° apart) and 1 S at 1.73 Å", "C2": "2 C at 1.36 and 1.44 Å and 1 N at 1.38 Å", "C3": "1 H at 1.08 Å, 1 C at 1.36 Å and 1 S at 1.73 Å (C–C–S 112°)", "H1 and H3": "1 N at 1.02 to 1.04 Å, facing 1 Cl at 2.09 to 2.21 Å (N–H···Cl 153 to 154°)", "H2": "1 N at 1.02 Å, facing 1 Cl at 2.44 Å (N–H···Cl 140°)", "H4": "1 C at 1.08 Å", "N1": "2 H at 1.02 Å (122° apart) and 1 C at 1.31 Å", "N2": "1 H at 1.04 Å and 2 C at 1.34 and 1.38 Å (C–N–C 114°)", "S": "2 C at 1.73 Å (90° apart)", "Cl": "1 H at 2.09 Å"}, "lowest_mixture_of_other_formulas": [{"formula": "NH4Cl", "space_group": "P-43m", "share_of_atoms": 0.545, "formation_energy_eV_per_atom": -0.706, "structure_is_from": "the Materials Project"}, {"formula": "C", "share_of_atoms": 0.273}, {"formula": "N2", "space_group": "P4_2/mnm", "share_of_atoms": 0.091, "formation_energy_eV_per_atom": -0.047, "structure_is_from": "the Materials Project"}, {"formula": "S", "share_of_atoms": 0.091}], "energy_above_that_mixture_meV_per_atom": 169}, "measured": ["Measured at 298 K: a = 4.821 Å, b = 9.244 Å, c = 12.023 Å and β = 98.22° (Acta Crystallographica E, 2002; COD 2201711). The relaxed volume is 5.5% smaller. In the measured cell, the relaxed fractional coordinates put every atom but H within 0.07 Å of its measured place, and every H within 0.24 Å. A measured place of H is often rough, above all where it was found with X-rays, which hardly see H and put it too near the atom that it is bonded to.", "Measured: volume 12.05 Å³/atom (298 K, diffraction)."], "structure": {"cell": {"a": 4.739, "b": 9.107, "c": 11.778, "beta": 99.59}, "sites": [["C", "4e", 0.0285, 0.2062, 0.1048], ["C", "4e", 0.0424, 0.0753, 0.51], ["C", "4e", 0.2296, 0.1544, 0.4591], ["H", "4e", 0.0446, 0.0125, 0.1882], ["H", "4e", 0.1997, 0.6447, 0.2734], ["H", "4e", 0.2137, 0.6204, 0.8573], ["H", "4e", 0.3476, 0.1216, 0.3924], ["N", "4e", 0.0526, 0.6127, 0.3221], ["N", "4e", 0.0729, 0.6568, 0.9097], ["S", "4e", 0.2665, 0.1682, 0.0122], ["Cl", "4e", 0.4245, 0.6325, 0.7148]], "relaxed_in": "r²SCAN+rVV10", "before_relaxation": {"source": "a measured one from the Crystallography Open Database", "space_group": "P2_1/c", "cell": {"a": 4.821, "b": 9.244, "c": 12.023, "beta": 98.22}, "sites": [["C", "4e", 0.0296, 0.2097, 0.1014], ["C", "4e", 0.0421, 0.0747, 0.5089], ["C", "4e", 0.2259, 0.1514, 0.4583], ["H", "4e", 0.017, 0.022, 0.184], ["H", "4e", 0.205, 0.656, 0.291], ["H", "4e", 0.206, 0.623, 0.856], ["H", "4e", 0.371, 0.109, 0.403], ["N", "4e", 0.0521, 0.6172, 0.3265], ["N", "4e", 0.071, 0.6556, 0.9107], ["S", "4e", 0.2629, 0.1734, 0.0095], ["Cl", "4e", 0.4289, 0.6265, 0.7177]]}}, "notes_on_the_results": {"notes": ["DFT reaches this structure both by itself and after a learned potential has taken the relaxation's first steps. No distortion of lower symmetry was looked for, except any that an order of spins or orbitals brings, so the crystal may be unstable against one.", "Its volume ends 5% smaller than in the measured structure from which it began. The calculation leaves out thermal and zero-point expansion.", "The strongest bonds, judged by their lengths, form separate C₆H₈N₄S₂ groups and single Cl atoms, and the shortest contact between those is H–Cl at 2.09 Å. Between atoms other than H it is N–Cl at 3.06 Å.", "The relaxed crystal is itself among the listed phases, and the Materials Project or the COD lists a sample in its space group.", "No moments survive from a start with parallel spins.", "The band gap is indirect, from the zone-boundary point k = (0.5, 0, 0) to the zone-boundary point k = (0, 0.5, 0). The least direct gap lies at a point near k = (0.5, 0.25, 0). Here k is in the reciprocal axes of the conventional cell."]}, "run_times": {"relaxation_and_ground_state": ["The learned potential PET-MAD, first guess at the structure, which DFT may not use (44 atoms): 17 s on 4 vCPUs (Intel Xeon).", "r²SCAN+rVV10 single point, 2 runs (44 atoms, 20 k-points, spin-polarised): 9 to 10 s each on 16 vCPUs (AMD EPYC).", "r²SCAN+rVV10 relaxation, 4 runs (44 atoms): from 4 s (20 k-points, 2 steps) to 16 s (16 k-points, 9 steps) on 16 vCPUs (AMD EPYC), summing to 45 s.", "r²SCAN+rVV10 single point with band energies, 4 runs (44 atoms, 20 k-points): from 8 s (bands at 20 k-points) to 17 s (bands at 73 k-points) on 16 vCPUs (AMD EPYC), summing to 52 s.", "Together these used 32 vCPU-minutes."]}}